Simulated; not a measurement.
{"formula": "Bi2Ga4O9", "space_group": "Pbam", "property": "the elastic constants, and the bulk, shear and Young's moduli", "method": {"name": "small strains, starting from the crystal as relaxed in SCAN", "program": "VASP 6.6.1", "run_in": "SCAN", "as_run": ["VASP strained the relaxed crystal, in SCAN."], "in_general": "The cell is strained slightly along each independent direction, its atoms are relaxed, and the elastic constants are read from the stresses, in the ground state's own method and magnetic order. The moduli are Hill's means for a dense polycrystal at 0 K. They say how a perfect crystal gives at first, and nothing of when it yields or breaks. Our DFT code, VASP or ABINIT gives the forces and stresses, and our own scripts fit the constants to them. Outside our DFT code they also relax the atoms, and they correct VASP's stress for its cutoff."}, "notes": ["VASP strained the relaxed crystal, in SCAN."], "values": {"bulk_modulus_in_GPa": 103, "shear_modulus_in_GPa": 56, "Young's_modulus_in_GPa": 143}, "structure": {"cell": {"a": 7.951, "b": 8.311, "c": 5.905}, "sites": [["Bi", "4g", 0.1734, 0.3295, 0], ["Ga", "4e", 0, 0, 0.2581], ["Ga", "4h", 0.1495, 0.6633, 0.5], ["O", "2d", 0, 0.5, 0.5], ["O", "4g", 0.148, 0.068, 0], ["O", "4h", 0.1316, 0.0932, 0.5], ["O", "8i", 0.1297, 0.7926, 0.2427]], "relaxed_in": "SCAN", "starting_structure": "a measured one from the Crystallography Open Database"}, "notes_on_the_results": {"notes": ["Elastic constants in GPa (atoms relaxed under strains of about 1%, x along a and y in the plane of a and b): C₁₁ = 145, C₁₂ = 73.8, C₁₃ = 63.4, C₂₂ = 160, C₂₃ = 70.0, C₃₃ = 221, C₄₄ = 66.1, C₅₅ = 42.6, C₆₆ = 77.1.", "A polycrystal, by Hill's mean: bulk modulus 103 GPa, shear modulus 56.3 GPa, Young's modulus 143 GPa, Poisson's ratio 0.27."]}, "run_times": {"this_calculation": ["The learned potential PET-OMat, finite-difference Hessian to precondition DFT's relaxation, 7 runs (30 atoms): 10 to 16 s each on 4 vCPUs, summing to 1.7 min.", "VASP, SCAN relaxation in a fixed cell for the elastic constants, 7 runs (30 atoms, 48 k-points): from 27 min (3 steps) to 2.6 h (6 steps) on 16 vCPUs, summing to 7.3 h.", "Together these used 116 vCPU-hours."]}}